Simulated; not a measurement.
{"material": "amorphous SiO₂/largely crystalline HfO₂ with an oxide layer of 50% Ca and 50% Sm", "family": "dipole layers between amorphous silica and largely crystalline hafnia", "design": {"dopant": "Sm", "codopant": "Ca", "share": 50}, "added_cations_1e14_per_cm2": {"Ca": 3.63, "Sm": 3.63}, "method": "Learned potentials made this structure. NEP89 quenched the two films, and PET-MAD relaxed them, and then, with every mass set to 25 u, melted the middle of the stack at 5000 K, held it at 3200 K for 4.5 ps, cooled it to 1400 K in 9 ps and then to 100 K, and relaxed it. r²SCAN in our DFT code at 500 eV (PAW, Γ point, dipole correction) then relaxed it for up to 12 steps, towards 0.12 eV/Å. Atoms tagged 0 stayed where the potentials put them, and those tagged 2 moved as one body. The undoped stacks' and crystalline oxides' values were calculated beforehand in our DFT code, with the same PAW files. A threshold shift is the vacuum step of a blank, which is the same stack with a layer of HfO₂, less this stack's. The learned potential is poor for open 4f shells, so it melted Y in place of Sm, and only the DFT relaxation tells the two apart. There Sm is trivalent, with its 4f electrons held in the core, so their levels are left out of the gap.", "check_against_measurements": "This method missed its check: for six elements, differences between mean shifts were 0.32 V off, where 0.25 was allowed and predicting no change gives 0.44. That supports a large change's direction, and not its size. The other quantities are unchecked. No measured shift was compared for Ca. No measured shift was compared for Sm.", "limits": "There is no silicon channel, gate metal or fixed charge, and the layer was put at the interface by hand. The potentials have no explicit long-range electrostatics. PET-MAD's energies favour large dipoles more than r²SCAN's do, so it probably exaggerates differences between layers. The slab's free faces can set its gap. The melt's height is fixed by an assumed volume for each oxide, which the added thickness mostly repeats.", "note": "This is one small glass. Its step scatters from glass to glass by 0.6 to 1.2 V, depending on the layer, so only the mean of many is a prediction. A state's shares are as our DFT code divides it among the atoms, and another division would give other shares.", "caution": "Some of these results are doubtful; see the notes after them.", "zero_of_the_shifts": "The blank only adds HfO₂ to HfO₂, which should shift nothing, yet its vacuum step lies 0.26 ± 0.05 V from that of the stack with no layer, for an unknown cause. So the zero of these shifts is unsure by about that much, and those from the blank were mostly more negative than the measured ones.", "threshold_shift_of_all_cells_V": {"mean": -0.645, "standard_error": 0.078, "cells": 128, "mean_from_the_stack_with_no_layer": -0.38}, "r2SCAN": {"vacuum_step_hafnia_less_silica_eV": -0.139, "slab_gap_eV": 4.135, "highest_filled_state_shares": {"O": 0.95, "Si": 0.0, "Hf": 0.04, "Ca": 0.0, "Sm": 0.0}, "lowest_empty_state_shares": {"O": 0.59, "Si": 0.08, "Hf": 0.18, "Ca": 0.05, "Sm": 0.08}, "threshold_shift_V": -0.746, "largest_force_left_eV_per_angstrom": 0.051, "dopants": {"Ca": {"effective_coordination_number": 4.68, "oxygen_bond_angstrom": 2.355, "share_of_its_oxygens_on_Si": 0.29, "share_of_its_oxygens_on_Hf": 0.67}, "Sm": {"effective_coordination_number": 5.21, "oxygen_bond_angstrom": 2.319, "share_of_its_oxygens_on_Si": 0.44, "share_of_its_oxygens_on_Hf": 0.56}}, "Si_O_Si_bridges": 42, "oxygens_on_one_Si": 11, "O_O_bonds": 0}, "structure_from_the_learned_potentials": {"cell_angstrom": [10.5, 10.5, 29.0], "elements": "O Si O O O O Si O O O Si O O Si O O Si Si Si O O Si O O O Si Si O Si O O O Si O O Si Si O O Si O Si O Si O O O O Si Si O O Si O O Si O O Si O O O O O O O Si O O O Si O O O Hf O O O O O Hf O O Hf O O Hf O O O Hf O O O Hf O O O Hf O Hf O O O O O O O O O O O Hf O O Hf Hf Hf O O Hf O O Hf Hf Hf Hf Hf Hf Hf O O O Hf Hf Hf O O O O O O Hf O O Ca Sm Sm Sm O O O O Sm Ca O O Ca O Ca O O", "tags": "010010001011001101110100101100110100100110001000000100100001011101101111112212221112112212212112212111222112122222112122222121222111111121111212111111111111111111", "positions_angstrom": [[7.891, 5.193, 6.435], [9.272, 1.443, 10.645], [6.822, 0.282, 8.164], [1.609, 0.13, 8.115], [1.961, 1.412, 10.34], [0.536, 1.276, 5.993], [8.693, 3.921, 7.099], [8.406, 7.182, 8.136], [3.568, 9.118, 11.965], [0.491, 7.145, 8.028], [8.348, 4.982, 10.126], [7.885, 1.952, 9.932], [2.058, 3.404, 5.485], [9.74, 7.282, 9.075], [9.579, 6.125, 10.214], [4.704, 10.008, 9.875], [4.563, 2.6, 8.373], [4.298, 10.451, 12.838], [2.946, 5.108, 11.551], [6.819, 5.672, 10.037], [5.439, 8.671, 7.868], [8.488, 9.037, 10.95], [3.94, 5.146, 5.346], [1.858, 6.798, 5.755], [2.63, 5.476, 9.96], [4.308, 0.776, 6.045], [5.749, 6.198, 11.156], [3.848, 1.344, 12.154], [6.03, 9.64, 9.018], [7.02, 7.79, 5.962], [6.177, 6.852, 12.51], [4.61, 5.073, 11.632], [7.302, 1.797, 8.431], [9.708, 8.648, 9.908], [4.41, 7.724, 5.6], [0.564, 7.515, 6.432], [1.242, 1.662, 16.21], [9.622, 7.086, 5.804], [4.414, 2.258, 5.296], [3.099, 2.256, 11.089], [8.788, 0.061, 11.35], [1.221, 1.483, 8.917], [6.127, 2.892, 8.471], [3.434, 6.524, 6.082], [0.55, 0.193, 16.116], [3.928, 3.719, 7.419], [5.436, 10.142, 5.687], [4.317, 1.161, 7.636], [8.194, 6.815, 6.556], [3.628, 3.622, 5.83], [8.135, 2.38, 7.147], [3.49, 10.117, 14.157], [0.884, 2.815, 6.414], [3.536, 6.479, 7.692], [10.166, 1.322, 9.289], [1.424, 10.497, 6.493], [8.848, 4.271, 8.66], [2.868, 0.084, 5.757], [5.616, 8.594, 6.251], [8.344, 4.385, 11.613], [0.703, 9.109, 6.174], [7.07, 8.96, 10.076], [2.498, 3.58, 11.805], [5.002, 1.968, 17.345], [10.112, 3.799, 6.326], [4.057, 2.721, 9.879], [3.229, 6.734, 9.209], [1.507, 2.741, 7.93], [4.645, 7.229, 10.192], [8.561, 8.243, 12.339], [3.852, 8.779, 10.446], [2.615, 8.213, 9.56], [4.127, 6.538, 15.028], [10.341, 6.062, 17.194], [10.044, 0.664, 22.175], [8.297, 10.048, 21.888], [10.054, 1.219, 19.836], [6.545, 9.726, 23.699], [8.295, 7.324, 21.696], [8.292, 2.075, 21.688], [9.422, 4.457, 16.309], [9.874, 4.8, 14.402], [4.862, 10.099, 18.45], [4.794, 8.579, 23.277], [10.052, 6.051, 20.002], [8.279, 2.524, 17.408], [1.293, 8.58, 23.28], [1.293, 4.802, 21.89], [5.864, 10.282, 12.85], [4.793, 10.049, 21.885], [8.293, 3.326, 23.274], [2.492, 2.238, 15.382], [8.294, 4.8, 21.888], [2.462, 5.089, 17.16], [8.218, 6.276, 19.206], [3.045, 2.033, 23.644], [3.048, 7.285, 23.653], [6.342, 3.082, 19.255], [6.544, 5.913, 22.179], [2.994, 0.7, 20.08], [6.507, 9.106, 17.678], [4.935, 3.659, 15.515], [4.792, 4.801, 21.889], [6.54, 7.285, 23.647], [6.543, 2.034, 23.642], [3.144, 5.781, 19.992], [8.242, 1.141, 14.516], [4.79, 7.326, 21.693], [2.002, 7.534, 18.302], [4.792, 2.075, 21.688], [10.04, 2.032, 23.647], [1.293, 10.05, 21.887], [3.043, 0.664, 22.173], [1.29, 7.328, 21.698], [2.702, 8.477, 16.101], [8.094, 1.714, 19.34], [8.295, 8.578, 23.279], [9.007, 0.731, 16.27], [3.042, 9.726, 23.7], [1.29, 2.077, 21.69], [4.792, 3.326, 23.274], [10.045, 9.725, 23.703], [10.041, 7.283, 23.656], [1.208, 5.743, 18.817], [10.043, 5.916, 22.182], [1.396, 2.099, 19.578], [1.292, 3.328, 23.276], [6.546, 0.663, 22.172], [3.042, 5.916, 22.181], [3.603, 6.851, 16.916], [7.984, 7.947, 18.367], [0.702, 3.775, 18.948], [6.572, 0.672, 20.118], [6.476, 3.581, 16.968], [4.822, 4.668, 19.635], [4.81, 1.417, 19.351], [6.543, 4.474, 23.702], [6.468, 5.818, 20.09], [7.885, 5.041, 17.682], [6.1, 9.426, 15.813], [3.521, 3.13, 19.2], [10.043, 4.473, 23.704], [3.483, 3.353, 16.835], [3.042, 4.474, 23.704], [7.569, 4.083, 15.288], [10.202, 6.472, 12.831], [8.824, 3.153, 13.384], [2.794, 7.926, 13.946], [0.409, 8.27, 16.351], [1.999, 1.651, 17.664], [10.399, 2.588, 16.067], [9.932, 2.264, 11.816], [2.228, 6.2, 12.453], [7.496, 9.519, 14.004], [3.691, 8.452, 19.739], [5.048, 7.624, 18.017], [8.892, 9.278, 15.814], [3.998, 10.48, 16.236], [7.918, 0.182, 17.988], [5.579, 5.221, 14.067], [0.696, 7.736, 14.36], [5.01, 4.897, 17.68]]}, "structure_after_r2SCAN": {"cell_angstrom": [10.5, 10.5, 29.0], "elements": "O Si O O O O Si O O O Si O O Si O O Si Si Si O O Si O O O Si Si O Si O O O Si O O Si Si O O Si O Si O Si O O O O Si Si O O Si O O Si O O Si O O O O O O O Si O O O Si O O O Hf O O O O O Hf O O Hf O O Hf O O O Hf O O O Hf O O O Hf O Hf O O O O O O O O O O O Hf O O Hf Hf Hf O O Hf O O Hf Hf Hf Hf Hf Hf Hf O O O Hf Hf Hf O O O O O O Hf O O Ca Sm Sm Sm O O O O Sm Ca O O Ca O Ca O O", "tags": "010010001011001101110100101100110100100110001000000100100001011101101111112212221112112212212112212111222112122222112122222121222111111121111212111111111111111111", "positions_angstrom": [[7.891, 5.193, 6.435], [9.28, 1.434, 10.621], [6.822, 0.282, 8.164], [1.609, 0.13, 8.115], [1.962, 1.413, 10.332], [0.536, 1.276, 5.993], [8.693, 3.921, 7.099], [8.406, 7.182, 8.136], [3.408, 9.23, 11.876], [0.491, 7.145, 8.028], [8.33, 4.997, 10.12], [7.888, 1.95, 9.924], [2.058, 3.404, 5.485], [9.74, 7.282, 9.075], [9.573, 6.126, 10.201], [4.699, 10.038, 9.844], [4.563, 2.6, 8.373], [4.205, 10.497, 12.781], [2.89, 5.141, 11.506], [6.801, 5.718, 10.058], [5.439, 8.671, 7.868], [8.499, 9.032, 10.907], [3.94, 5.146, 5.346], [1.858, 6.798, 5.755], [2.604, 5.499, 9.912], [4.308, 0.776, 6.045], [5.715, 6.254, 11.162], [3.84, 1.432, 12.147], [6.03, 9.64, 9.018], [7.02, 7.79, 5.962], [6.112, 6.924, 12.521], [4.558, 5.136, 11.61], [7.302, 1.797, 8.431], [9.719, 8.671, 9.86], [4.41, 7.724, 5.6], [0.564, 7.515, 6.432], [1.045, 1.689, 16.009], [9.622, 7.086, 5.804], [4.414, 2.258, 5.296], [3.072, 2.298, 11.072], [8.792, 0.051, 11.323], [1.221, 1.483, 8.917], [6.127, 2.892, 8.471], [3.434, 6.524, 6.082], [0.38, 0.208, 15.953], [3.928, 3.719, 7.419], [5.436, 10.142, 5.687], [4.317, 1.161, 7.636], [8.194, 6.815, 6.556], [3.628, 3.622, 5.83], [8.135, 2.38, 7.147], [3.399, 10.197, 14.102], [0.884, 2.815, 6.414], [3.536, 6.479, 7.692], [10.161, 1.312, 9.255], [1.424, 10.497, 6.493], [8.848, 4.271, 8.66], [2.868, 0.084, 5.757], [5.616, 8.594, 6.251], [8.333, 4.378, 11.588], [0.703, 9.109, 6.174], [7.072, 8.951, 10.054], [2.447, 3.617, 11.757], [4.79, 1.961, 17.246], [10.112, 3.799, 6.326], [4.039, 2.75, 9.865], [3.208, 6.768, 9.196], [1.507, 2.741, 7.93], [4.602, 7.284, 10.198], [8.559, 8.17, 12.242], [3.793, 8.844, 10.398], [2.59, 8.252, 9.487], [4.019, 6.498, 15.007], [10.13, 6.052, 17.209], [9.851, 0.63, 22.042], [8.104, 10.014, 21.755], [9.868, 1.171, 19.689], [6.352, 9.692, 23.567], [8.102, 7.29, 21.563], [8.099, 2.041, 21.556], [9.226, 4.458, 16.328], [9.71, 4.892, 14.445], [4.678, 10.083, 18.35], [4.6, 8.544, 23.144], [9.861, 5.999, 19.915], [8.179, 2.581, 17.351], [1.1, 8.546, 23.148], [1.1, 4.768, 21.758], [5.751, 10.234, 12.714], [4.6, 10.015, 21.752], [8.1, 3.292, 23.142], [2.287, 2.302, 15.203], [8.101, 4.765, 21.755], [2.257, 5.076, 17.071], [8.037, 6.302, 19.139], [2.852, 1.999, 23.511], [2.855, 7.25, 23.52], [6.147, 3.072, 19.141], [6.351, 5.879, 22.046], [2.786, 0.658, 19.933], [6.328, 9.08, 17.61], [4.774, 3.644, 15.418], [4.598, 4.767, 21.756], [6.347, 7.251, 23.515], [6.35, 2.0, 23.509], [2.95, 5.729, 19.879], [8.021, 1.077, 14.475], [4.597, 7.292, 21.56], [1.832, 7.492, 18.237], [4.598, 2.041, 21.555], [9.847, 1.998, 23.514], [1.1, 10.016, 21.755], [2.85, 0.63, 22.04], [1.097, 7.294, 21.565], [2.602, 8.484, 16.084], [7.902, 1.719, 19.247], [8.102, 8.544, 23.146], [8.826, 0.731, 16.199], [2.849, 9.692, 23.568], [1.097, 2.043, 21.558], [4.599, 3.292, 23.141], [9.852, 9.69, 23.571], [9.848, 7.248, 23.524], [1.039, 5.701, 18.773], [9.85, 5.882, 22.049], [1.2, 2.067, 19.438], [1.099, 3.294, 23.144], [6.352, 0.628, 22.04], [2.849, 5.882, 22.048], [3.464, 6.808, 16.882], [7.842, 7.996, 18.34], [0.474, 3.734, 18.798], [6.383, 0.658, 20.0], [6.279, 3.572, 16.885], [4.642, 4.637, 19.532], [4.615, 1.393, 19.241], [6.35, 4.44, 23.569], [6.281, 5.788, 19.969], [7.65, 5.075, 17.608], [5.865, 9.288, 15.746], [3.314, 3.103, 19.092], [9.85, 4.439, 23.571], [3.282, 3.352, 16.711], [2.848, 4.44, 23.571], [7.398, 4.088, 15.242], [10.131, 6.428, 12.811], [8.806, 3.09, 13.431], [2.69, 7.954, 13.892], [0.245, 8.246, 16.381], [1.776, 1.703, 17.484], [10.172, 2.574, 15.81], [9.975, 2.253, 11.767], [2.115, 6.206, 12.378], [7.341, 9.353, 13.952], [3.489, 8.473, 19.648], [4.892, 7.589, 18.002], [8.692, 9.273, 15.837], [3.812, 10.462, 16.195], [7.633, 0.249, 17.844], [5.518, 5.225, 14.07], [0.553, 7.724, 14.319], [4.79, 4.882, 17.57]]}, "notes_on_the_results": {"known_limit": "Where our DFT code holds a lanthanide's 4f shell in the core, it uses pslibrary's PAW files with an added f projector. That projector was set by agreement with VASP, so a repeat in VASP isn't wholly independent. "}, "run_times": ["melt and quench of 2 cells with the learned potential PET-MAD, 64 runs (162 atoms): 2,143 to 5,808 s each on 4 vCPUs (AMD EPYC, Intel Xeon).", "r²SCAN relaxation in our DFT code, 128 runs (162 atoms): 126 to 911 s each on 16 vCPUs (AMD EPYC, Intel Xeon).", "HSE06 single point in our DFT code, 4 runs (162 atoms): 661 to 1,191 s each on 16 vCPUs (AMD EPYC, Intel Xeon)."]}